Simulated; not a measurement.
{"formula": "C6H9GdO9", "space_group": "P2_1", "property": "band gap", "method": {"name": "HSE06, without phonons or spin–orbit coupling", "program": "dft"}, "notes": ["HSE06 with spin–orbit coupling isn't set up here for magnets.", "The remaining notes are on the crystal's structure and ground state.", "r²SCAN+rVV10 can choose the wrong magnetic order, or give one to a crystal that really has none."], "caution": "The crystal's structure or ground state is in some doubt; see the notes after the results.", "structure": {"cell": {"a": 8.016, "b": 7.887, "c": 8.386, "beta": 117.45}, "sites": [["Gd", "2a", 0.1587, 0, 0.3149], ["H", "2a", 0.1314, 0.8368, 0.6175], ["H", "2a", 0.1279, 0.7131, 0.966], ["H", "2a", 0.1407, 0.0147, 0.8169], ["H", "2a", 0.2733, 0.4923, 0.6189], ["H", "2a", 0.3495, 0.5571, 0.1739], ["H", "2a", 0.3562, 0.0944, 0.8407], ["H", "2a", 0.3568, 0.4269, 0.0057], ["H", "2a", 0.43, 0.6513, 0.7511], ["H", "2a", 0.4857, 0.8227, 0.3252], ["C", "2a", 0.1154, 0.2075, 0.6301], ["C", "2a", 0.1408, 0.3632, 0.0741], ["C", "2a", 0.2152, 0.0547, 0.7418], ["C", "2a", 0.2632, 0.4942, 0.046], ["C", "2a", 0.404, 0.636, 0.4902], ["C", "2a", 0.4087, 0.5511, 0.6535], ["O", "2a", 0.0364, 0.8775, 0.0197], ["O", "2a", 0.0559, 0.2013, 0.4613], ["O", "2a", 0.0986, 0.3338, 0.7111], ["O", "2a", 0.155, 0.6126, 0.9103], ["O", "2a", 0.2204, 0.249, 0.1876], ["O", "2a", 0.2291, 0.9217, 0.6355], ["O", "2a", 0.2564, 0.7135, 0.3878], ["O", "2a", 0.4408, 0.9329, 0.2667], ["O", "2a", 0.4523, 0.1278, 0.5355]], "relaxed_in": "r²SCAN+rVV10", "starting_structure": "a measured one from the Crystallography Open Database"}, "values": {"band_gap_eV": 6.42, "gap_type": "direct", "valence_top_at": "Γ", "conduction_bottom_at": "Γ", "least_direct_gap_eV": 6.42, "band_gap_with_spin_orbit_eV": null}, "ground_state": {"method": "r²SCAN+rVV10", "program": "dft", "energy_above_hull_meV_per_atom": 134, "band_gap_eV": 4.59, "magnetic_order": "ferromagnetic", "kind_of_order_is_decided_in_this_method": false}, "notes_on_the_results": {"notes": ["Both edges belong to the majority spin.", "The remaining notes are on the crystal's structure and ground state.", "The magnetic order is undecided, since the lowest states are too close to rank with confidence.", "The gap depends on the order: in r²SCAN+rVV10 and on the same k-points, another state, with opposed spins and no net moment, has a gap that is 0.06 eV wider."], "on_the_method": {"known_error": "In our tests on 19 crystals other than halides to which it gave over 6 eV, HSE06 missed the measured gap, mostly an edge of absorption, by 0.65 eV on average, and was usually too narrow."}}, "run_times": {"this_property": ["HSE06 single point with band energies (50 atoms, 20 k-points, bands at 6 k-points, spin-polarised): 2.9 min on 16 vCPUs (AMD EPYC)."]}}